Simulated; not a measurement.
{"subject": "Diffusion of one Cu adatom on Mo(110) with In in a quarter of its top layer", "series": ["Adatoms on Mo(110) with In in a quarter of its top layer, in which the adatom changes", "Cu adatoms on Mo(110), with a solute in a quarter of its top layer, in which the solute changes"], "substrate": "The cell has In₄Mo₆₀ and one adatom, in 10.89 × 10.89 Å at 109°, and is 22.2 Å high. It was cut from the bcc crystal (a = 3.143 Å in r²SCAN+rVV10), with close-packed rows along x, and its lowest 32 atoms are held. The added element's arrangement is a chosen model, p(2×2), and wasn't compared with others, such as mixed, clustered or misfitted ones. The clean slab was relaxed in each semilocal method, also from one random shake, which found nothing lower by over 0.02 eV. No other reconstruction was tried, whatever the real face does.", "method": {"r²SCAN+rVV10": "Plane-wave PAW in the DFT code, with a cutoff of 450 eV (the middle of a smooth one), 3 × 3 k-points centred on Γ, Gaussian smearing of 0.15 eV extrapolated to zero, and a dipole correction. Sites and saddles were run without spin, unless a test of each found a lower magnetic state. Each site and saddle is converged to 0.03 eV/Å on DFT's own forces, and each saddle's DFT curvature along its path is negative or nearly zero, unless a doubt says otherwise. Forces had an SCF tolerance of 1e-6 eV an atom, which is looser than the default. Each energy had the default, and the program's search for lower electronic states.", "PBEsol": "Converged in the same way at its own lattice constant (-0.4%), with a cutoff of 420 eV. Its points began at r²SCAN+rVV10's, and it had no search of its own for other sites or paths.", "RPBE": "Converged in the same way at its own lattice constant (+1.0%), with a cutoff of 420 eV. Its points began at r²SCAN+rVV10's, and it had no search of its own for other sites or paths.", "search": "The learned potential PET-MAD-S v1.6.0 and then PET-OMat-S v1.0.0, corrected to this case's 17 r²SCAN+rVV10 points, proposed the structures. From 14 unlike places it found 1 site and traced 3 paths between sites, and 2 exchanges with one surface atom, of which DFT followed the lowest if it came within about 0.6 eV of the hops. Every energy here is DFT's, but which sites a saddle joins, and the stability of each point in other directions, rest on that corrected potential. An exchange that DFT didn't follow can still end far below the adatom's lowest site.", "left_out": "The energies have no zero-point or thermal part, and no spin–orbit coupling. The cell is neutral, and the surface has no defects but those named."}, "known_errors": ["No measurement on a strained, capped, alloyed or partly covered metal was compared. Against 87 measured barriers on flat faces, mostly of metals, r²SCAN+rVV10's median error is 26% (0.08 eV), more often too high than too low, which misses our mark of 20%. Between cases that share an adatom or a substrate and differ by over 0.1 eV, it has the right order in 169 of 186 pairs, with a mean error of 47% of the mean difference. The measurements have errors too, and those of different laboratories sometimes differ severalfold. On the 67 that all three have, the median errors are 25% in r²SCAN+rVV10, 26% in PBEsol and 19% in RPBE.", "Against 26 measured adsorption energies of metal atoms, nearly all on metals, r²SCAN+rVV10's median error is 26% (0.53 eV; always guessing the measured median gives 15%), and it binds too strongly in 21. That misses our mark of 10%.", "A harder search from other starts, begun on another potential, was made for 24 random cases of this sort. It changed none of 31 barriers by over 0.03 eV, and 2 more had a value in only one of the searches. Rearranged structures are only met by chance, and it met one over 0.1 eV below the usual search's lowest in 1 of those cases. In one its lowest site was 1.6 eV (20%) higher.", "In 15 random cases on flat metals, two more layers with a finer k-mesh and more vacuum changed barriers by a mean of 0.01 eV (2% of their mean size) and at most 0.03 eV, and adsorption energies by a mean of 0.04 eV (1% or less of their mean size) and at most 0.14 eV. In 1 case the larger cell gave no barrier. In one more the two cells' lowest sites were unlike structures, 2.8 eV apart.", "In 11 random cases on flat metals, a wider cell changed barriers by a mean of 0.01 eV (3% of their mean size) and at most 0.07 eV, and adsorption energies by a mean of 0.04 eV (1% of their mean size) and at most 0.11 eV. In one more the two cells' lowest sites were unlike structures, 1.1 eV apart."], "meanings": "An adsorption energy is from the clean slab and the free atom, and is negative where the atom binds. A barrier for hopping is the highest saddle on the lowest route that was found from the adatom's lowest site to a copy of it, less that site's energy. A structure counts as rearranged, and not as a site, if an atom of the slab has left its place, or if the adatom lies over 2 Å below where it would touch the slab from above (by covalent radii).", "energies_eV": {"barrier for hopping, in the easiest direction": {"r²SCAN+rVV10": 0.721, "PBEsol": 0.745, "RPBE": 0.609}, "adsorption energy": {"r²SCAN+rVV10": -3.701, "PBEsol": -3.718, "RPBE": -2.878}}, "agreement_between_methods": ["The barrier for hopping spans 0.136 eV among these 3 methods, or 20% of their mean size.", "The adsorption energy spans 0.840 eV among these 3 methods, or 24% of their mean size.", "They agree on the sign of each energy that more than one of them gives."], "rates_per_second": {"about": "At 25, 100, 250 and 400 °C, for crossing one copy of that saddle from the site that its barrier counts from, by transition-state theory with no tunnelling or recrossing. Every method takes r²SCAN+rVV10's prefactors, which treat the adatom alone, on a held slab, as a quantum harmonic oscillator. The prefactors haven't been checked against measurements, and an error of 0.1 eV in a barrier changes a rate 49-fold at 25 °C and 5.6-fold at 400 °C.", "hopping, in the easiest direction": {"prefactor": "3.2e12, 3.2e12, 3.2e12, 3.2e12 (from vibrations of 2.6, 3.2 and 5.0 THz at the site, and 2.4 and 5.7 THz across the saddle)", "r²SCAN+rVV10": "2.1e0, 5.8e2, 3.6e5, 1.3e7", "PBEsol": "8.1e-1, 2.8e2, 2.1e5, 8.4e6", "RPBE": "1.6e2, 1.9e4, 4.3e6, 8.8e7", "fastest_over_slowest": "2.0e2, 69, 20, 10"}}, "routes_in_r²SCAN+rVV10": {"barrier for hopping, in the easiest direction": "Routes of this height span the whole plane. On the corrected potential one of them has 2 moves, of 3.2 and 3.2 Å, and advances by (-3.6, -5.1) Å."}, "sites_and_saddles_in_r²SCAN+rVV10": {"lowest site": {"place": "0.4 Å from a long bridge (the lattice's own site)", "nearest_neighbours_A": "2 Mo at 2.54, 1 Mo at 2.63, 1 In at 2.84", "height_over_the_clean_slab's_outermost_atom_A": 1.17, "most_displaced_atom_of_the_slab": "Mo, by 0.15 Å", "adatom's_Bader_charge_e": -0.28, "adatom's_Hirshfeld_moment_muB": 0.0, "change_in_the_work_function_eV": -0.14, "atoms_around_the_adatom_A": "Cu 0.00 0.00 0.00; Mo -0.68 -1.62 -1.83; Mo 1.31 1.18 -1.83; Mo -1.58 1.12 -1.78; In 2.10 -1.49 -1.20; In -3.36 -1.46 -1.07; In 0.25 3.65 -1.08; Mo 0.33 -0.24 -3.89"}, "saddle of the hop": {"energy_over_the_lowest_site_eV": 0.721, "place": "0.6 Å from the site atop an atom", "nearest_neighbours_A": "1 Mo at 2.36, 1 In at 2.66", "height_over_the_clean_slab's_outermost_atom_A": 1.57, "most_displaced_atom_of_the_slab": "In, by 0.06 Å", "adatom's_Bader_charge_e": -0.13, "adatom's_Hirshfeld_moment_muB": 0.0, "change_in_the_work_function_eV": -0.27, "adatom's_rough_share_of_the_motion_along_the_path": 0.97, "atoms_around_the_adatom_A": "Cu 0.00 0.00 0.00; Mo 0.60 0.00 -2.29; In -2.18 0.00 -1.54; Mo -0.33 2.55 -2.18; Mo -1.22 -2.55 -2.25; In 3.29 -0.03 -1.51; Mo 1.50 -2.56 -2.19; Mo 2.39 2.53 -2.26"}}, "clean_surface": {"work_function_eV": {"r²SCAN+rVV10": 4.65, "PBEsol": 4.61, "RPBE": 4.33}}, "free_atom": {"moment_muB": {"r²SCAN+rVV10": 1.0, "PBEsol": 1.0, "RPBE": 1.0}}, "run_times": ["r²SCAN+rVV10 relaxation of a bulk metal in the DFT code (1 atoms): 9 s on 8 vCPUs (AMD EPYC).", "r²SCAN+rVV10 relaxation of a clean slab (64 atoms): 429 s on 16 vCPUs (AMD EPYC).", "search for sites and paths on the learned potential PET-MAD-S v1.6.0 (65 atoms): 212 s on 8 vCPUs (Intel Xeon).", "r²SCAN+rVV10 single points that steer the search in the DFT code, 4 runs (65 atoms): 38 to 190 s each on 16 vCPUs (AMD EPYC, Intel Xeon).", "search for sites and paths on the learned potential PET-OMat-S v1.0.0, corrected to the DFT points so far, 3 runs (65 atoms): 138 to 203 s each on 8 vCPUs (AMD EPYC, Intel Xeon).", "r²SCAN+rVV10 points that settle a minimum, and its search for lower states, in the DFT code (65 atoms): 537 s on 16 vCPUs (AMD EPYC).", "r²SCAN+rVV10 points that settle a saddle, and its search for lower states, in the DFT code (65 atoms): 597 s on 16 vCPUs (AMD EPYC).", "r²SCAN+rVV10 single point of a clean slab, with the search for lower states, in the DFT code (64 atoms): 365 s on 16 vCPUs (AMD EPYC).", "r²SCAN+rVV10 states of a free atom in the DFT code (1 atoms): 31 s on 8 vCPUs (AMD EPYC).", "r²SCAN+rVV10 single points for the adatom's vibrations in the DFT code, 2 runs (65 atoms): 574 to 935 s each on 16 vCPUs (Intel Xeon).", "PBEsol relaxation of a bulk metal in the DFT code (1 atoms): 7 s on 8 vCPUs (AMD EPYC).", "PBEsol relaxation of a clean slab, 2 runs (64 atoms): 28 to 211 s each on 16 vCPUs (AMD EPYC).", "PBEsol single point of a clean slab, with the search for lower states, in the DFT code (64 atoms): 180 s on 16 vCPUs (AMD EPYC).", "PBEsol states of a free atom in the DFT code (1 atoms): 11 s on 8 vCPUs (AMD EPYC).", "PBEsol points that settle a minimum, and its search for lower states, in the DFT code (65 atoms): 787 s on 16 vCPUs (Intel Xeon).", "PBEsol points that settle a saddle, and its search for lower states, in the DFT code (65 atoms): 421 s on 16 vCPUs (Intel Xeon).", "RPBE relaxation of a bulk metal in the DFT code (1 atoms): 7 s on 8 vCPUs (AMD EPYC).", "RPBE relaxation of a clean slab, 2 runs (64 atoms): 25 to 210 s each on 16 vCPUs (AMD EPYC).", "RPBE single point of a clean slab, with the search for lower states, in the DFT code (64 atoms): 216 s on 16 vCPUs (AMD EPYC).", "RPBE states of a free atom in the DFT code (1 atoms): 11 s on 8 vCPUs (AMD EPYC).", "RPBE points that settle a minimum, and its search for lower states, in the DFT code (65 atoms): 270 s on 16 vCPUs (AMD EPYC).", "RPBE points that settle a saddle, and its search for lower states, in the DFT code (65 atoms): 690 s on 16 vCPUs (Intel Xeon)."]}